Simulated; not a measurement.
{"formula": "Cs3As2Cl9", "space_group": "P-3m1", "property": "band gap under pressure", "method": {"name": "r²SCAN+rVV10, from cells of slightly less and more volume with the shape and atoms relaxed, at 0 K", "program": "dft", "known_error": "In our tests of r²SCAN on nine mostly stiff crystals without moments, the gap's dE/d ln V was on average 1.0 eV from the measured one and its dE/dP 7 meV per GPa, though a soft crystal's error per GPa can be many times that."}, "notes": ["The remaining notes are on the crystal's structure and ground state.", "The gap of a halide in r²SCAN+rVV10 is typically 25 to 35% too narrow, by our tests."], "structure": {"cell": {"a": 7.311, "c": 8.918}, "sites": [["Cs", "1a", 0, 0, 0], ["Cs", "2d", "1/3", "2/3", 0.3239], ["As", "2d", "1/3", "2/3", 0.8124], ["Cl", "3e", 0.5, 0, 0], ["Cl", "6i", 0.1782, 0.8218, 0.6697]], "relaxed_in": "r²SCAN+rVV10", "starting_structure": "a calculated one from the Materials Project"}, "values": {"gap_slope_with_pressure_meV_per_GPa": -125, "gap_slope_with_log_volume_eV": 2.17, "least_direct_gap_slope_with_log_volume_eV": 2.17, "hydrostatic_bulk_modulus_GPa": 17.3}, "ground_state": {"method": "r²SCAN+rVV10", "program": "dft", "energy_above_hull_meV_per_atom": 0, "band_gap_eV": 2.65, "magnetic_order": "none"}, "notes_on_the_results": {"notes": ["With 2% less and more volume (steps of 0.02 in ln V), and the shape and atoms relaxed, the pressure changes by +0.36 and −0.33 GPa, which is a bulk modulus of 17.3 GPa. Each 1% of volume changes a by 0.37% and c by 0.26%.", "The r²SCAN+rVV10 gap changes by −44 meV when squeezed and by +43 meV when stretched, so dE/d ln V is 2.17 eV and dE/dP is −125.5 meV per GPa.", "The gap stays direct, so the least direct gap has nearly the same slope.", "The remaining notes are on the crystal's structure and ground state.", "The crystal's relaxation began in space group P321 with 14 atoms in the primitive cell, and ended within 0.03 Å of the higher symmetry of space group P-3m1."]}, "run_times": {"this_property": ["r²SCAN+rVV10 relaxation in a fixed cell, 5 runs (14 atoms, 5×5×5 k-mesh): from 7 s (1 step) to 17 s (5 steps) on 16 vCPUs (AMD EPYC), summing to 61 s.", "r²SCAN+rVV10 single point with band energies, 3 runs (14 atoms, bands at 20 k-points): from 13 s (18 k-points) to 21 s (36 k-points) on 4 vCPUs (AMD EPYC), summing to 55 s.", "Together these used 20 vCPU-minutes."]}}